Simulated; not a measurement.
{"formula": "Ca2GaGeP", "space_group": "P2_1/m", "property": "electronic permittivity and Born charges", "method": {"name": "HSE06 perturbation theory, with the ions held, on the structure from r²SCAN+rVV10", "program": "dft", "known_error": "In our tests of HSE06 on 19 crystals without moments, the electronic permittivity was typically 2% from the measured one, and at worst 35% too low."}, "notes": ["The indices and the reflectance, at normal incidence, hold well below the gap and above the vibrations, and the polarisability is by Clausius and Mossotti's relation. A single permittivity is a mean over directions, and the single index and the reflectance follow from the mean electronic permittivity. The principal indices are listed lowest first, and the birefringence is their spread.", "Tensors have x along a and y in the plane of a and b, and a Born tensor is that of the atom at its site's listed position, with a row for each direction of the field. An element's sites are numbered in the structure's order.", "The structure's stability wasn't tested in HSE06."], "caution": "Some of these results are doubtful; see the notes after them.", "values": {"electronic_permittivity": 12.8, "refractive_index": 3.58, "principal_refractive_indices": [3.139, 3.407, 4.114], "birefringence": 0.975, "reflectance_below_the_gap": 0.317, "electronic_polarisability_Å3_per_formula_unit": 23.4, "electronic_permittivity_tensor": [[11.2, 0, 0.7], [0, 16.9, 0], [0.7, 0, 10.3]], "born_charges_e": [{"site": "Ca1", "mean": 2.17, "tensor": [[2.19, 0, 0.13], [0, 2.04, 0], [-0.05, 0, 2.27]]}, {"site": "Ca2", "mean": 2.45, "tensor": [[2.47, 0, 0.02], [0, 2.05, 0], [0.22, 0, 2.82]]}, {"site": "Ga", "mean": 1.87, "tensor": [[1.72, 0, 0.48], [0, 3.57, 0], [0.47, 0, 0.33]]}, {"site": "Ge", "mean": -3.12, "tensor": [[-2.16, 0, -0.05], [0, -4.9, 0], [-0.09, 0, -2.3]]}, {"site": "P", "mean": -3.37, "tensor": [[-4.22, 0, -0.59], [0, -2.76, 0], [-0.55, 0, -3.12]]}]}, "structure": {"cell": {"a": 7.187, "b": 4.098, "c": 8.721, "beta": 106.81}, "sites": [["Ca", "2e", 0.1724, 0.25, 0.3989], ["Ca", "2e", 0.229, 0.25, 0.969], ["Ga", "2e", 0.4988, 0.25, 0.7282], ["Ge", "2e", 0.6996, 0.25, 0.3042], ["P", "2e", 0.8285, 0.25, 0.8225]], "relaxed_in": "r²SCAN+rVV10", "starting_structure": "a calculated one from the Alexandria database"}, "ground_state": {"method": "r²SCAN+rVV10", "program": "dft", "energy_above_hull_meV_per_atom": 70, "magnetic_order": "none"}, "notes_on_the_results": {"notes": ["The DFT code puts the error of ε∞ from its k-points at 0.48, or 3.8% of its mean, which is within the 5% that we allow.", "Where the gap without exact exchange is narrow or closed, as it is here, HSE06's electronic permittivity can be far off.", "The remaining notes are on the crystal's structure and ground state.", "In r²SCAN+rVV10, a gap as narrow as this crystal's is often half the real one, or less."]}, "run_times": {"this_property": ["HSE06 single point (10 atoms, 36 k-points): 26 s on 16 vCPUs (Intel Xeon).", "HSE06 DFPT permittivity and Born charges with their ground state (10 atoms, 36 k-points, 896-point k-mesh for the field's response in a reduced basis, 12-point k-mesh for the exact exchange in that response): 46 min on 32 vCPUs (Intel Xeon).", "Together these used 25 vCPU-hours."]}}